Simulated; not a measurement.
{"material": "amorphous SiO₂/largely crystalline HfO₂ with an oxide layer of 75% Mo and 25% Dy", "family": "dipole layers between amorphous silica and largely crystalline hafnia", "design": {"dopant": "Mo", "codopant": "Dy", "share": 25}, "added_cations_1e14_per_cm2": {"Dy": 1.81, "Mo": 5.44}, "method": "Learned potentials made this structure. NEP89 quenched the two films, and PET-MAD relaxed them, and then, with every mass set to 25 u, melted the middle of the stack at 5000 K, held it at 3200 K for 4.5 ps, cooled it to 1400 K in 9 ps and then to 100 K, and relaxed it. r²SCAN in our DFT code at 500 eV (PAW, Γ point, dipole correction) then relaxed it for up to 12 steps, towards 0.12 eV/Å. Atoms tagged 0 stayed where the potentials put them, and those tagged 2 moved as one body. The undoped stacks' and crystalline oxides' values were calculated beforehand in our DFT code, with the same PAW files. A threshold shift is the vacuum step of a blank, which is the same stack with a layer of HfO₂, less this stack's. The learned potential is poor for open 4f shells, so it melted Y in place of Dy, and only the DFT relaxation tells the two apart. There Dy is trivalent, with its 4f electrons held in the core, so their levels are left out of the gap.", "check_against_measurements": "This method missed its check: for six elements, differences between mean shifts were 0.32 V off, where 0.25 was allowed and predicting no change gives 0.44. That supports a large change's direction, and not its size. The other quantities are unchecked. Measured with Dy alone, in other stacks: about −0.25 V from a 1 nm cap, of which an unknown share reached the interface (Van Elshocht et al., Journal of Vacuum Science and Technology B 27, 209, 2009). No measured shift was compared for Mo.", "limits": "There is no silicon channel, gate metal or fixed charge, and the layer was put at the interface by hand. The potentials have no explicit long-range electrostatics. PET-MAD's energies favour large dipoles more than r²SCAN's do, so it probably exaggerates differences between layers. The slab's free faces can set its gap. The melt's height is fixed by an assumed volume for each oxide, which the added thickness mostly repeats.", "note": "This is one small glass. Its step scatters from glass to glass by 0.6 to 1.2 V, depending on the layer, so only the mean of many is a prediction. A state's shares are as our DFT code divides it among the atoms, and another division would give other shares.", "caution": "Some of these results are doubtful; see the notes after them.", "zero_of_the_shifts": "The blank only adds HfO₂ to HfO₂, which should shift nothing, yet its vacuum step lies 0.26 ± 0.05 V from that of the stack with no layer, for an unknown cause. So the zero of these shifts is unsure by about that much, and those from the blank were mostly more negative than the measured ones. This layer's mean shift is negative from the blank and positive from the stack with no layer, so the calculation doesn't show which way it moves a threshold.", "threshold_shift_of_all_cells_V": {"mean": -0.153, "standard_error": 0.077, "cells": 123, "mean_from_the_stack_with_no_layer": 0.105}, "r2SCAN": {"vacuum_step_hafnia_less_silica_eV": -1.197, "slab_gap_eV": 2.473, "highest_filled_state_shares": {"Si": 0.0, "O": 0.96, "Hf": 0.0, "Dy": 0.03, "Mo": 0.01}, "lowest_empty_state_shares": {"Si": 0.01, "O": 0.37, "Hf": 0.0, "Dy": 0.01, "Mo": 0.6}, "threshold_shift_V": -0.051, "largest_force_left_eV_per_angstrom": 0.081, "dopants": {"Dy": {"effective_coordination_number": 5.63, "oxygen_bond_angstrom": 2.282, "share_of_its_oxygens_on_Si": 0.17, "share_of_its_oxygens_on_Hf": 0.33}, "Mo": {"effective_coordination_number": 3.97, "oxygen_bond_angstrom": 1.786, "share_of_its_oxygens_on_Si": 0.28, "share_of_its_oxygens_on_Hf": 0.32}}, "Si_O_Si_bridges": 43, "oxygens_on_one_Si": 10, "O_O_bonds": 0}, "structure_from_the_learned_potentials": {"cell_angstrom": [10.5, 10.5, 30.0], "elements": "Si O O O O O O Si O Si O O Si O Si Si O O O O O O O Si O Si Si Si O Si O O Si O Si O O O Si Si O O O O O O Si Si O O O O O O Si Si O O O O O Si Si O O O O Si O Si O Si Hf O O Hf O O Hf Hf Hf O O Hf O O Hf O O O O O O Hf Hf O O Hf O O O O O O O O Hf O O Hf O O Hf Hf O O Hf O O O O O O Hf O Hf O O O Hf O O O Hf Hf Hf Hf O O O O O Hf Hf O Dy Mo O O O Mo O Mo O O Mo O O Mo Dy O O O O O O Mo O O O O O O", "tags": "11101010101011101001100101010110001111101001011000011100110100110100000121111222111222112121221211121112111222122122121122212111121221212121222211111111111111111111111111111", "positions_angstrom": [[7.094, 4.31, 12.013], [2.447, 7.239, 11.154], [9.239, 6.894, 11.494], [4.388, 4.452, 5.974], [2.747, 9.92, 11.551], [7.135, 4.186, 5.907], [0.423, 10.411, 12.903], [8.097, 5.47, 6.283], [7.122, 2.658, 11.926], [2.338, 1.19, 5.718], [6.361, 1.307, 9.715], [5.652, 2.505, 7.352], [5.381, 7.558, 9.583], [7.218, 4.944, 10.484], [9.734, 5.38, 11.887], [0.326, 8.301, 8.344], [0.135, 2.78, 13.456], [5.387, 7.601, 7.952], [7.51, 8.94, 6.885], [5.086, 0.736, 11.925], [3.58, 5.74, 12.933], [2.685, 3.723, 7.686], [7.8, 0.941, 7.476], [9.899, 3.05, 9.825], [9.202, 10.196, 5.33], [5.926, 1.885, 11.156], [0.176, 9.542, 5.661], [2.301, 6.29, 16.68], [9.549, 5.746, 5.582], [3.353, 3.033, 10.945], [8.482, 9.299, 11.484], [5.148, 8.707, 5.69], [6.307, 1.23, 8.123], [0.181, 9.492, 7.275], [2.754, 8.688, 10.462], [5.952, 4.953, 12.912], [9.47, 8.172, 9.221], [4.722, 6.273, 10.384], [7.49, 4.562, 8.936], [5.132, 10.328, 5.946], [8.525, 4.67, 12.7], [1.743, 5.409, 5.746], [5.978, 4.854, 8.188], [2.743, 4.516, 10.822], [0.517, 6.892, 7.553], [3.206, 2.021, 9.654], [3.419, 5.944, 11.335], [0.481, 6.482, 5.979], [0.49, 7.967, 5.194], [2.345, 2.781, 5.261], [3.814, 0.568, 5.401], [4.296, 8.733, 9.935], [1.598, 8.761, 9.302], [10.146, 4.473, 10.608], [2.765, 4.144, 6.116], [6.256, 7.944, 6.621], [8.429, 3.186, 9.091], [7.175, 9.438, 14.713], [8.501, 5.274, 7.858], [4.95, 3.184, 10.983], [6.557, 0.323, 5.283], [7.849, 10.387, 6.214], [3.518, 0.593, 12.371], [8.68, 7.35, 14.958], [1.267, 0.123, 5.089], [0.73, 2.686, 8.991], [5.297, 0.058, 7.572], [2.272, 2.344, 8.432], [1.971, 1.234, 7.302], [5.749, 4.013, 6.798], [7.004, 6.656, 6.003], [8.486, 8.052, 10.507], [9.953, 2.207, 24.476], [7.173, 0.469, 21.276], [4.689, 3.675, 20.6], [8.244, 4.088, 19.212], [9.924, 0.396, 20.661], [3.556, 3.956, 24.902], [2.113, 7.454, 23.381], [4.704, 5.704, 24.469], [0.681, 9.69, 17.364], [7.315, 2.084, 19.145], [9.754, 9.485, 15.829], [9.952, 5.706, 24.484], [5.953, 5.705, 22.884], [5.995, 0.454, 24.85], [0.756, 2.173, 20.776], [1.896, 3.893, 21.165], [8.804, 7.457, 24.911], [1.694, 9.446, 19.235], [8.807, 0.463, 24.911], [1.955, 0.468, 21.245], [8.805, 3.955, 24.906], [4.702, 9.202, 24.474], [0.315, 9.041, 20.818], [0.703, 9.2, 22.899], [4.502, 3.743, 17.839], [5.731, 5.517, 20.851], [7.291, 3.701, 17.37], [0.746, 3.958, 24.849], [6.653, 7.434, 21.162], [4.603, 0.494, 21.09], [9.807, 3.115, 19.865], [3.231, 9.203, 23.087], [7.185, 3.911, 21.148], [9.452, 7.64, 20.888], [2.831, 7.562, 19.365], [8.483, 2.207, 23.087], [0.747, 0.456, 24.849], [7.369, 7.456, 23.377], [9.748, 8.856, 18.624], [3.555, 7.454, 24.901], [9.954, 9.206, 24.486], [3.039, 4.11, 19.502], [8.482, 9.208, 23.1], [3.227, 5.705, 23.085], [8.645, 0.396, 19.067], [0.71, 2.205, 22.893], [10.248, 0.803, 17.93], [7.677, 10.477, 17.208], [0.701, 5.709, 22.897], [3.234, 2.203, 23.092], [5.996, 3.961, 24.849], [5.937, 2.042, 20.78], [3.556, 0.452, 24.905], [5.909, 9.341, 20.808], [9.664, 4.111, 15.544], [1.012, 6.009, 15.715], [1.969, 3.592, 15.094], [7.37, 0.457, 23.382], [1.88, 7.653, 21.09], [8.481, 5.708, 23.096], [5.995, 7.451, 24.845], [8.259, 7.396, 19.332], [7.366, 3.958, 23.377], [3.21, 0.39, 19.581], [4.702, 2.204, 24.481], [7.347, 9.278, 19.443], [5.956, 2.211, 22.899], [6.903, 5.726, 19.315], [0.746, 7.457, 24.859], [5.956, 9.2, 22.892], [2.118, 3.954, 23.376], [2.119, 0.453, 23.378], [6.945, 7.712, 10.047], [8.152, 5.709, 16.227], [3.314, 10.196, 15.695], [8.546, 0.808, 13.477], [9.737, 1.81, 10.888], [4.537, 9.1, 16.042], [0.613, 4.495, 14.647], [3.533, 0.418, 13.99], [5.788, 2.575, 17.573], [4.28, 8.928, 19.566], [6.12, 5.269, 15.452], [7.988, 9.044, 16.172], [5.0, 1.417, 18.881], [2.09, 7.75, 17.422], [9.959, 1.359, 12.673], [9.17, 8.903, 13.45], [2.261, 2.209, 19.299], [0.451, 5.44, 12.982], [1.82, 9.336, 15.428], [5.464, 7.503, 13.997], [2.811, 2.064, 12.132], [2.324, 5.432, 18.097], [4.946, 5.947, 14.301], [2.737, 0.348, 17.323], [7.463, 7.656, 17.283], [3.975, 6.037, 20.027], [9.138, 5.7, 18.349], [5.422, 1.742, 16.143], [3.602, 6.164, 15.713]]}, "structure_after_r2SCAN": {"cell_angstrom": [10.5, 10.5, 30.0], "elements": "Si O O O O O O Si O Si O O Si O Si Si O O O O O O O Si O Si Si Si O Si O O Si O Si O O O Si Si O O O O O O Si Si O O O O O O Si Si O O O O O Si Si O O O O Si O Si O Si Hf O O Hf O O Hf Hf Hf O O Hf O O Hf O O O O O O Hf Hf O O Hf O O O O O O O O Hf O O Hf O O Hf Hf O O Hf O O O O O O Hf O Hf O O O Hf O O O Hf Hf Hf Hf O O O O O Hf Hf O Dy Mo O O O Mo O Mo O O Mo O O Mo Dy O O O O O O Mo O O O O O O", "tags": "11101010101011101001100101010110001111101001011000011100110100110100000121111222111222112121221211121112111222122122121122212111121221212121222211111111111111111111111111111", "positions_angstrom": [[7.119, 4.301, 11.991], [2.468, 7.244, 11.155], [9.277, 6.902, 11.49], [4.388, 4.452, 5.974], [2.78, 9.938, 11.499], [7.135, 4.186, 5.907], [0.484, 10.359, 12.789], [8.097, 5.47, 6.283], [7.16, 2.652, 11.908], [2.338, 1.19, 5.718], [6.403, 1.294, 9.705], [5.652, 2.505, 7.352], [5.389, 7.544, 9.578], [7.251, 4.947, 10.474], [9.753, 5.373, 11.878], [0.326, 8.301, 8.344], [0.224, 2.728, 13.35], [5.387, 7.601, 7.952], [7.51, 8.94, 6.885], [5.13, 0.73, 11.885], [3.572, 5.656, 12.883], [2.685, 3.723, 7.686], [7.8, 0.941, 7.476], [9.891, 3.043, 9.802], [9.202, 10.196, 5.33], [5.966, 1.885, 11.134], [0.176, 9.542, 5.661], [2.337, 6.237, 16.55], [9.549, 5.746, 5.582], [3.395, 3.037, 10.895], [8.489, 9.298, 11.458], [5.148, 8.707, 5.69], [6.307, 1.23, 8.123], [0.181, 9.492, 7.275], [2.771, 8.685, 10.442], [5.946, 4.906, 12.854], [9.468, 8.162, 9.205], [4.733, 6.262, 10.37], [7.494, 4.556, 8.927], [5.132, 10.328, 5.946], [8.533, 4.688, 12.702], [1.743, 5.409, 5.746], [5.978, 4.854, 8.188], [2.762, 4.507, 10.742], [0.517, 6.892, 7.553], [3.235, 2.005, 9.623], [3.42, 5.926, 11.297], [0.481, 6.482, 5.979], [0.49, 7.967, 5.194], [2.345, 2.781, 5.261], [3.814, 0.568, 5.401], [4.311, 8.721, 9.923], [1.602, 8.747, 9.298], [10.126, 4.463, 10.59], [2.765, 4.144, 6.116], [6.256, 7.944, 6.621], [8.424, 3.178, 9.066], [7.302, 9.286, 14.533], [8.501, 5.274, 7.858], [4.992, 3.178, 10.925], [6.557, 0.323, 5.283], [7.849, 10.387, 6.214], [3.562, 0.603, 12.312], [8.829, 7.24, 14.808], [1.267, 0.123, 5.089], [0.739, 2.69, 8.993], [5.297, 0.058, 7.572], [2.272, 2.344, 8.432], [1.971, 1.234, 7.302], [5.749, 4.013, 6.798], [7.004, 6.656, 6.003], [8.488, 8.049, 10.488], [10.07, 2.096, 24.281], [7.289, 0.359, 21.081], [4.815, 3.562, 20.4], [8.36, 3.981, 19.014], [10.034, 0.291, 20.465], [3.673, 3.845, 24.708], [2.23, 7.344, 23.186], [4.821, 5.593, 24.274], [0.779, 9.591, 17.183], [7.427, 1.982, 18.941], [9.86, 9.4, 15.648], [10.069, 5.596, 24.29], [6.07, 5.594, 22.689], [6.112, 0.343, 24.656], [0.872, 2.065, 20.578], [2.014, 3.78, 20.979], [8.921, 7.347, 24.717], [1.79, 9.344, 19.068], [8.924, 0.352, 24.716], [2.066, 0.359, 21.061], [8.922, 3.844, 24.712], [4.819, 9.091, 24.28], [0.43, 8.95, 20.644], [0.82, 9.089, 22.705], [4.592, 3.635, 17.655], [5.854, 5.404, 20.658], [7.374, 3.606, 17.177], [0.864, 3.847, 24.654], [6.791, 7.323, 20.965], [4.723, 0.39, 20.903], [9.92, 3.006, 19.672], [3.348, 9.092, 22.892], [7.308, 3.803, 20.95], [9.577, 7.536, 20.679], [2.93, 7.441, 19.202], [8.6, 2.097, 22.892], [0.864, 0.346, 24.654], [7.486, 7.346, 23.183], [9.832, 8.776, 18.416], [3.672, 7.344, 24.707], [10.071, 9.095, 24.292], [3.162, 4.008, 19.334], [8.599, 9.098, 22.905], [3.344, 5.594, 22.891], [8.757, 0.291, 18.864], [0.827, 2.095, 22.699], [10.365, 0.716, 17.743], [7.774, 10.398, 17.009], [0.818, 5.599, 22.703], [3.351, 2.093, 22.898], [6.113, 3.851, 24.655], [6.06, 1.928, 20.587], [3.673, 0.342, 24.711], [6.017, 9.227, 20.615], [9.78, 3.96, 15.488], [1.044, 5.911, 15.625], [2.069, 3.5, 15.019], [7.487, 0.347, 23.188], [1.997, 7.554, 20.921], [8.598, 5.597, 22.902], [6.112, 7.34, 24.65], [8.359, 7.294, 19.148], [7.484, 3.847, 23.183], [3.321, 0.274, 19.409], [4.819, 2.094, 24.287], [7.439, 9.176, 19.247], [6.073, 2.1, 22.704], [7.008, 5.622, 19.113], [0.863, 7.346, 24.664], [6.073, 9.09, 22.698], [2.235, 3.844, 23.182], [2.236, 0.343, 23.184], [6.954, 7.688, 10.04], [8.262, 5.61, 16.058], [3.423, 10.105, 15.574], [8.624, 0.784, 13.468], [9.719, 1.787, 10.842], [4.667, 9.023, 15.905], [0.697, 4.374, 14.563], [3.598, 0.419, 13.92], [5.882, 2.466, 17.381], [4.381, 8.809, 19.394], [6.193, 5.372, 15.351], [8.098, 8.945, 16.01], [5.121, 1.295, 18.681], [2.123, 7.689, 17.278], [10.002, 1.3, 12.607], [9.337, 8.787, 13.349], [2.386, 2.103, 19.124], [0.493, 5.399, 12.937], [1.935, 9.242, 15.269], [5.426, 7.506, 13.784], [2.863, 2.077, 12.092], [2.444, 5.4, 17.972], [4.972, 5.956, 14.201], [2.85, 0.261, 17.183], [7.585, 7.546, 17.105], [4.084, 5.935, 19.894], [9.252, 5.598, 18.166], [5.514, 1.66, 15.936], [3.636, 6.154, 15.592]]}, "notes_on_the_results": {"known_limit": "Where our DFT code holds a lanthanide's 4f shell in the core, it uses pslibrary's PAW files with an added f projector. That projector was set by agreement with VASP, so a repeat in VASP isn't wholly independent. "}, "run_times": ["melt and quench of 2 cells with the learned potential PET-MAD, 64 runs (173 atoms): 3,286 to 8,444 s each on 4 vCPUs (AMD EPYC, Intel Xeon).", "r²SCAN relaxation in our DFT code, 126 runs (173 atoms): 131 to 970 s each on 16 vCPUs (AMD EPYC, Intel Xeon).", "HSE06 single point in our DFT code, 4 runs (173 atoms): 811 to 1,374 s each on 16 vCPUs (AMD EPYC, Intel Xeon)."]}